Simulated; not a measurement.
{"formula": "EuZnSi", "space_group": "P6_3/mmc", "property": "magnetic moments under pressure", "method": {"name": "r²SCAN, from cells of slightly less and more volume with the shape and atoms relaxed, at 0 K", "program": "dft", "known_error": "In our tests of r²SCAN on three strongly magnetic metals, the net moment's fall with pressure was within 12% of the measured one in two of them, but three times too small in YFe₂, and in 29 crystals whose d ln m/d ln V was 1 or more, another meta-GGA found no magnetic order in half, and typically differed by a factor of two in the rest."}, "notes": ["The remaining notes are on the crystal's structure and ground state.", "r²SCAN puts Eu's filled 4f levels too high, which narrows the gap of a compound of divalent Eu or closes it, and its volume can be 5% too small.", "r²SCAN can choose the wrong magnetic order in a metal."], "caution": "The crystal's structure or ground state is in some doubt; see the notes after the results.", "structure": {"cell": {"a": 4.208, "c": 8.608}, "sites": [["Eu", "2a", 0, 0, 0], ["Zn", "2c", "1/3", "2/3", 0.25], ["Si", "2d", "1/3", "2/3", 0.75]], "relaxed_in": "r²SCAN", "starting_structure": "a measured one from the Crystallography Open Database"}, "values": {"log_moment_slope_with_log_volume": 0.02, "hydrostatic_bulk_modulus_GPa": 57.2}, "ground_state": {"method": "r²SCAN", "program": "dft", "energy_above_hull_meV_per_atom": 0, "magnetic_order": "ferromagnetic"}, "notes_on_the_results": {"notes": ["With 2% less and more volume (steps of 0.02 in ln V), and the shape and atoms relaxed, in the same magnetic order, the pressure changes by +1.19 and −1.10 GPa, which is a bulk modulus of 57.2 GPa. Each 1% of volume changes a by 0.22% and c by 0.56%.", "The integral of the spin density's size, which is 2.42 μB per atom, changes by −0.04% when squeezed and by +0.04% when stretched, so d ln m/d ln V is 0.02. The net moment changes by −0.003 and +0.003 μB per formula unit.", "The remaining notes are on the crystal's structure and ground state.", "Learned potentials relaxed some other structures of this formula and put them higher, and DFT didn't calculate them, so one may still be lower."]}, "run_times": {"this_property": ["r²SCAN relaxation in a fixed cell, 7 runs (6 atoms, 864 k-points, spin-polarised, 1 step): 10 to 16 s each on 16 vCPUs (AMD EPYC), summing to 89 s."]}}